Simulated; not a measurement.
{"film": "amorphous InGaZnO₄ (cooled at 3 K/ps)", "defect": "one added H", "series": "Added H atoms in amorphous InGaZnO₄ (cooled at 3 K/ps), from site to site", "method": "Plane-wave PAW DFT in our DFT code, at the one k-point (¼, ¼, ¼) and at the film's own fixed lattice. r²SCAN found the structures, with the middle of a smooth cutoff at 330 eV in the searches and then at 540 eV. HSE06, DD-PBE0 and HISS are single points at those structures, at 510 eV. DD-PBE0 has 1/ε∞ = 0.275 of exact exchange, by the film's calculated ε∞, and HISS is a double range-separated hybrid. An even number of electrons was relaxed without spin, and then tested for a lower magnetic state in r²SCAN, but in the hybrids only at saddles with a narrow gap. \"HSE06, relaxed\" is no single point, but has each structure converged again in HSE06. At each charge DFT relaxed starting structures about the site, and for a full shell that stayed there a learned potential proposed more. The lowest form at the site was taken, which needn't be the lowest in the cell. Where hops were searched, it then settled, step by step, into any lower minimum that it reaches with its electrons kept, either over less than 0.2 eV or, if that minimum is no hop away, by a way no higher than its lowest hop. Values are for the settled form unless they say otherwise. H was searched throughout one sphere, of radius 3.5 Å about an O, so its forms lie at different places. At +1 it's a hydroxyl. At −1 it was searched as H⁻ on metal, and separately as a hydroxyl beside two electrons that metals trap within 4.2 Å of the H, and a level takes the lower of those in each method unless it says otherwise. That second search mostly began by drawing two metals together as the O between them made way. It had no learned potential, hops or settling, so how fast its form arises is unknown, and charge 0 wasn't started from it. A formation energy has the Fermi level at the conduction edge, counts O from ½O₂ and H from ½H₂ at rest, and has Kumagai and Oba's correction for a charge's images. A level (q/q′) is the Fermi level at which those charges tie. Levels are counted from the same method's conduction edge in the perfect cell, with its atoms at rest, so a negative one is in the gap and a positive one in the band. That edge is at Γ, from a 2×2×2 mesh. Electrons that spread over more than a quarter of the atoms are the band's, and give no value. Atoms' shares and charges, lengths and harmonic wavenumbers are r²SCAN's. A free energy adds the ideal gas and three modes for each atom that comes or goes, and no other change in the film's vibrations or edges. To see whether the glass itself had relaxed, each full shell's form was undone, with any missing O put back in the best of up to 25 holes. A form one hop away wasn't, and may include such a gain. It's the end of one of the lowest few hops, and others may end lower. In, Ga and Zn count as bonded to O within 2.65, 2.35 and 2.5 Å, and to H within 2.45, 2.2 and 2.25. A bond to O is broken or made if it passes that by 0.15 Å on both sides. Coordinates are in Å from the O, the vacant site, the H or the middle of two H.", "film's_making": "The film is modelled by 8 cubic, periodic and stoichiometric cells of 168 atoms, with no surface and no hydrogen of their own. A learned potential cooled each from a melt, at 3 K/ps from 1,900 to 700 K, at no pressure. r²SCAN relaxed the cells to zero pressure, though a cube keeps a shear stress of about 1 GPa, and aged them: it put a vacancy (neutral, and +2) or a proton at each O, or a hydride beside each metal atom, relaxed, undid that and relaxed again, and kept any form that was over 0.04 eV lower with no O–O or metal–metal bond. A wider search can still find lower ones. A sputtered or ALD film isn't made so, and its structure may differ.", "known_errors": "At 34 sites r²SCAN's search was repeated with twice the effort and another seed. Of their 60 forms, 49 kept their energy within 0.05 eV. Seven came out lower, by up to 0.4 eV (about 30% of r²SCAN's gap), and four higher, by up to 0.75. Forms in five compositions were relaxed again in cells eight times as large, in r²SCAN at the lower cutoff and with no new search. Some bare vacancies then gave their electrons to the band, and fell by 0.4 to 1.5 eV (30% of r²SCAN's gap or more), so the small cell can hold forms that a film wouldn't. They were all three neutral ones whose filled level lay within 0.3 eV of the conduction edge, three of 13 from there to 0.7, and seven of nine at +1 within 0.6, but none of 13 deeper forms. With electrons kept at the defect, 39 levels moved by 0.05 eV (root mean square; 4% of that gap), and 81 formation energies by 0.06, but 20 others, in which more than five atoms move over 0.5 Å, by 0.18 (15%). At the same structures, 16 r²SCAN levels differed in VASP by 0.04 eV, and 40 formation energies by 0.07 (root mean squares; 3 and 5% of the gap). From each method's conduction edge, 29 levels lay on average 0.57 eV higher in r²SCAN than in the RPA with G₀W₀'s edge, and 0.40 higher in HSE06 (19 and 14% of G₀W₀'s gap). DD-PBE0's and HISS's differed from the RPA's by 2 and 5% of it (root mean squares), though their gaps are 17% wider. Those tests were made before the hydroxyl was searched at −1. With about twice the starts its energy stayed within 0.05 eV at 17 of 24 sites, fell at six, by up to 0.3 eV (about 25% of r²SCAN's gap), and rose at one, by 0.4. A site then also starts from the whole cell's other minima, which lowered about one in eight, by a median of 0.3 eV and up to 1.2. Others may be missed by as much. In cells eight times as large, 20 forms with two electrons trapped beside one H were relaxed again too. Five of the nine whose filled level lay over r²SCAN's conduction edge or within 0.3 eV of it gave them to the band, but none of 11 deeper ones. With their electrons kept, their levels moved by 0.05 eV (root mean square; 3% of r²SCAN's gap). With the hydroxyl, 13 r²SCAN levels differed in VASP by 0.02 eV (2% of the gap), and 11 lay on average 0.57 eV over the RPA's, HSE06's 0.36 over, DD-PBE0's 0.04 under and HISS's 0.06 over (19, 12, 1 and 2% of G₀W₀'s gap). The correction for images puts its whole charge at the H, which by a model of two point charges lowers its level by about 0.02 eV.", "lab_check": "We found no measured thermodynamic level or formation energy of this defect in an amorphous film, so those and their trends with composition are unchecked. r²SCAN and HSE06 make H a shallow donor in crystalline ZnO, In₂O₃ and β-Ga₂O₃, as H or muonium is observed to be, while DD-PBE0 and HISS put its (+1/−1) level 0.3 eV under β-Ga₂O₃'s conduction edge. In dense amorphous InGaZnO₄ each method makes the lowest H⁺ stabler than the lowest H⁻ up to the conduction edge, in all eight cells, and in HSE06 no neutral atom was stable at any of 58 sites, as measured carriers and muons imply. A hydroxyl beside two trapped electrons, which was searched after that check, is stabler than the cell's lowest H⁺ at the edge in one of them in DD-PBE0 and HISS, and in none in r²SCAN or HSE06. With no bar set, H⁻'s filled level there (at the 50 or so sites where it stood out from the valence band) was on average 27% shallower in HSE06 than a measured state that grows with H but may be OH's, and 3 to 6% deeper in HISS and DD-PBE0. Five of hydrogen's harmonic wavenumbers in crystalline ZnO and In₂O₃ were 5.3% from measured ones in r²SCAN (root mean square, with the stretches' anharmonicity taken out), which just misses our bar of 5%. HSE06's gap of amorphous InGaZnO₄ is 21% under measured ones, and DD-PBE0's and HISS's are 8 to 9% over.", "cell": {"atoms": "In24 Ga24 Zn24 O96", "side_Å": 12.9, "film's_density_g/cm³": 5.88}, "site": "cell 6, site 120, an O that was chosen at random, apart from its cell's others", "cell's_gap_eV": {"r²SCAN": 1.44, "HSE06": 2.57, "DD-PBE0": 3.51, "HISS": 3.5, "HSE06, relaxed": 2.64}, "calculated_static_permittivity_in_the_correction": 12.8, "charges": [{"charge": "+1", "starting_structures": "59, of which 15 went to another place or bonding", "hydrogen_is": "a hydroxyl", "hydrogen": [{"nearest_O_Å": 0.979, "next_O_Å": 1.86, "between_those_O_Å": 2.81, "nearest_O's_metals": "In at 2.14 Å (5 O), In at 2.25 Å (5 O)", "Bader_charge_e": 0.6}], "from_the_chosen_site_Å": 1.45, "film's_change": {"furthest_move": "O by 0.53 Å", "move_over_0.5_Å": "1 O and 1 Ga", "bonds_broken": "1 Ga–O", "bonds_made": "1 Ga–O"}, "atoms_within_3.5_Å_xyz": "H 0.00 0.00 0.00; O -0.76 -0.12 0.61; O 1.42 0.77 -0.92; O 1.32 -2.07 0.04; In 1.32 2.04 0.91; In -0.56 -2.30 1.12; In -2.57 -0.08 -0.53; Zn 0.51 0.24 -2.68; O 0.08 -1.62 -2.47; Zn 2.83 -0.78 -0.51; O -2.13 -2.21 -0.44; O 1.25 0.87 2.73; O -1.12 1.26 -2.85; O -2.62 1.97 -0.68; O 3.19 0.17 1.14; O 0.03 3.33 -0.72; Ga -0.32 0.37 3.41; O -0.58 -1.43 3.09", "H's_wavenumbers_cm⁻¹": [3464, 952, 840], "formation_energy_eV": {"r²SCAN": -0.91, "HSE06": -0.78, "DD-PBE0": -0.41, "HISS": -0.56, "HSE06, relaxed": -0.74}, "of_which_the_images'_correction_in_r²SCAN_eV": 0.11}, {"charge": "0", "searched_without": "any start from the hydroxyl beside trapped electrons, which with one electron may be a form too, and the lowest", "starting_structures": "2, of which 1 gave electrons to the conduction band", "hydrogen_is": "H on metal", "hydrogen": [{"nearest_O_Å": 2.2, "its_metals": "Zn at 1.69 Å (4 O), Ga at 2.10 Å (4 O)", "Bader_charge_e": -0.14}], "from_the_chosen_site_Å": 3.28, "film's_change": {"furthest_move": "O by 0.86 Å", "move_over_0.5_Å": "1 O and 1 In", "bonds_broken": "2 In–O, 1 Ga–O and 1 Zn–O", "bonds_made": "1 In–O, 1 Ga–O and 1 Zn–O"}, "formation_energy_eV": {"r²SCAN": 2.07, "HSE06": 2.32, "DD-PBE0": 2.32, "HISS": 2.29, "HSE06, relaxed": 2.27}}, {"charge": "−1", "searched_as": "H⁻ on metal", "starting_structures": "45, of which 5 went to another place or bonding and 7 gave electrons to the conduction band", "hydrogen_is": "H on metal", "hydrogen": [{"nearest_O_Å": 2.36, "its_metals": "Zn at 1.59 Å (4 O), Ga at 1.74 Å (4 O)", "Bader_charge_e": -0.45}], "from_the_chosen_site_Å": 3.08, "film's_change": {"furthest_move": "O by 0.96 Å", "move_over_0.5_Å": "1 O, 1 In and 1 Ga", "bonds_broken": "2 In–O, 1 Ga–O and 1 Zn–O", "bonds_made": "1 In–O, 1 Ga–O and 1 Zn–O"}, "atoms_within_3.5_Å_xyz": "H 0.00 0.00 0.00; Zn -0.49 1.45 -0.43; Ga 1.02 -0.73 1.20; O 0.70 -2.24 0.24; O -0.28 -0.10 2.44; O -0.87 0.65 -2.22; O 2.63 -0.18 0.28; O 1.09 2.28 0.99; O -2.26 1.71 0.84; Zn -1.13 -2.78 -0.02; Ga -1.50 1.28 2.54; In 2.62 -0.79 -1.77; Ga 2.77 1.64 0.57; O 2.19 1.39 -2.04", "H's_wavenumbers_cm⁻¹": [1904, 935, 558], "highest_filled_Kohn–Sham_level_with_over_8%_on_H,_where_near_or_over_the_valence_edge_eV": {"r²SCAN": -0.99, "HSE06": -1.95, "DD-PBE0": -2.86, "HISS": -2.75, "HSE06, relaxed": -2.0}, "formation_energy_eV": {"r²SCAN": 1.19, "HSE06": 0.99, "DD-PBE0": 0.56, "HISS": 0.44, "HSE06, relaxed": 0.95}, "of_which_the_images'_correction_in_r²SCAN_eV": 0.1, "to_add_for_a_free_energy_eV": {"for its H, against 0.05 bar of H₂": {"100 °C": 0.32}}}, {"charge": "−1", "searched_as": "a hydroxyl beside two trapped electrons", "starting_structures": "94, of which 54 gave electrons to the conduction band, 14 went to another place or bonding and 1 trapped their charge elsewhere in the film", "hydrogen_is": "a hydroxyl", "hydrogen": [{"nearest_O_Å": 1.002, "next_O_Å": 1.65, "between_those_O_Å": 2.58, "nearest_O's_metals": "Ga at 1.83 Å (4 O), Zn at 1.97 Å (5 O)", "Bader_charge_e": 0.63}], "trapped_electrons": {"of_the_highest_filled_level": "In with 5 O has 16% (and gains 0.52 e), In with 4 O has 15% (and gains 0.47 e)", "closest_of_those_metals": "In–In at 2.67 Å, against 4.47 in the perfect film"}, "from_the_chosen_site_Å": 2.57, "film's_change": {"furthest_move": "In by 2.46 Å", "move_over_0.5_Å": "2 In and 1 O", "bonds_broken": "4 In–O", "bonds_made": "2 In–O, 1 Ga–O and 2 Zn–O"}, "atoms_within_3.5_Å_xyz": "H 0.00 0.00 0.00; O -0.75 0.16 0.65; O 1.01 -0.99 -0.85; Ga -2.39 0.31 -0.17; Zn 0.03 1.25 2.09; O 1.96 1.01 1.11; In -0.64 -2.30 -0.89; In 2.51 -1.12 0.74; O -2.42 -1.03 -1.47; Ga 1.39 -1.05 -2.82; O 0.87 -2.24 2.31; O 0.13 0.37 -3.37; O -1.96 -2.72 0.70; O 0.82 3.13 -1.18", "H's_wavenumbers_cm⁻¹": [2969, 1265, 875], "trapped_electrons'_Kohn–Sham_level_eV": {"r²SCAN": 0.27, "HSE06": -0.15, "DD-PBE0": -0.93, "HISS": -0.49, "HSE06, relaxed": -0.47}, "formation_energy_eV": {"r²SCAN": 1.41, "HSE06": 1.08, "DD-PBE0": 0.71, "HISS": 0.85, "HSE06, relaxed": 1.0}, "of_which_the_images'_correction_in_r²SCAN_eV": 0.12, "to_add_for_a_free_energy_eV": {"for its H, against 0.05 bar of H₂": {"100 °C": 0.43}}, "relaxed_at_+1,_in_r²SCAN_at_the_lower_cutoff": {"over_the_form_given_at_+1_eV": 0.98, "film's_furthest_atom_from_its_first_place_Å": 2.31}}], "level_(+1/−1)_from_the_conduction_edge_eV": {"r²SCAN": 1.05, "HSE06": 0.89, "DD-PBE0": 0.48, "HISS": 0.5, "HSE06, relaxed": 0.85}, "that_level_with_each_form_at_−1_eV": {"searched as H⁻ on metal": {"r²SCAN": 1.05, "HSE06": 0.89, "DD-PBE0": 0.48, "HISS": 0.5, "HSE06, relaxed": 0.85}, "searched as a hydroxyl beside two trapped electrons": {"r²SCAN": 1.16, "HSE06": 0.93, "DD-PBE0": 0.56, "HISS": 0.7, "HSE06, relaxed": 0.87}}, "stable_charge_at_the_conduction_edge,_before_any_hop": {"r²SCAN": "+1", "HSE06": "+1", "DD-PBE0": "+1", "HISS": "+1", "HSE06, relaxed": "+1"}, "those_methods_agree_on_it": true, "repeats": [{"method": "Exact exchange with RPA correlation in our DFT code, on r²SCAN's orbitals, with a screening cutoff of 200 eV and at the same k-point and structures. The program warns of so coarse a mesh, but in one InGaZnO₄ cell a 2×2×2 one moved a level and two barriers by under 0.01 eV (about 1% of a barrier). The gap and the edge are G₀W₀'s, on r²SCAN, with a 2×2×2 mesh and a screening cutoff of 100 eV, and the images' correction is r²SCAN's.", "cell's_gap_eV": 3.06, "level_(+1/−1)_with_the_first_form_at_−1,_from_the_conduction_edge_eV": 0.48}], "notes": ["In the second form at −1, in r²SCAN and HSE06, the highest filled level lies over the conduction edge or within 0.3 eV of it, so in a larger cell the band may take its electrons.", "In the second form at −1, the film doesn't go back once the defect is undone, but in r²SCAN stays 1.01 eV over where it began."], "note_on_the_runs": "A run of rough relaxations has up to four, with the time of all and the steps of the longest.", "run_times": ["rough r²SCAN relaxations of a search, in our DFT code, 32 runs (168 to 169 atoms): 52 to 504 s each on 8 vCPUs (AMD EPYC).", "relaxations with a learned potential, and not DFT, 2 runs (169 atoms): 5 to 6 s each on one shared H100.", "r²SCAN relaxation and single point, in our DFT code, 7 runs (168 to 169 atoms): 193 to 477 s each on 8 vCPUs (AMD EPYC, Intel Xeon).", "single points in HSE06, DD-PBE0, HISS, with the search for lower states, in our DFT code, 4 runs (168 to 169 atoms): 43 to 78 s each on one H200.", "HSE06 relaxation and single point, in our DFT code, 4 runs (168 to 169 atoms): 23 to 46 s each on one H200.", "r²SCAN force constants by finite differences, in our DFT code, 3 runs (169 atoms): 310 to 658 s each on 8 vCPUs (AMD EPYC, Intel Xeon).", "the molecule H₂ in each method, in our DFT code (2 atoms): 149 s on 8 vCPUs (AMD EPYC).", "rough r²SCAN relaxations of a search, in our DFT code, 26 runs (168 to 169 atoms): 126 to 3,925 s each on 4 vCPUs (AMD EPYC, Intel Xeon).", "single points in HSE06, DD-PBE0, HISS, with the search for lower states, in our DFT code (169 atoms): 44 s on one H100.", "HSE06 relaxation and single point, in our DFT code (169 atoms): 27 s on one H100.", "single point with r²SCAN, then GW, in our DFT code (168 atoms): 36 s on one H200.", "single point with r²SCAN, then the RPA, in our DFT code, 2 runs (169 atoms): 86 to 89 s each on one H200.", "single points in r²SCAN, HSE06, DD-PBE0, HISS, with the search for lower states, in our DFT code (168 atoms): 142 s on one H200.", "single points in HSE06, with the search for lower states, in our DFT code (168 atoms): 34 s on one H200."]}